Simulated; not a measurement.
{"formula": "Te", "space_group": "P3_121", "property": "the gap and the moments in a hybrid functional", "method": {"name": "a hybrid functional, starting from the crystal as relaxed in r²SCAN+rVV10", "program": "dft", "settings": {"hybrid": "r2SCANh"}, "run_in": "r²SCANh", "as_run": ["The DFT code calculated the crystal as relaxed in r²SCAN+rVV10, with no atom moved, in r²SCANh, which has 10% exact exchange at every range, with the rest of exchange and correlation from r²SCAN."], "in_general": "Bands and any moments are made self-consistent in the hybrid from the ground state's magnetic order, with atoms held and without spin–orbit coupling. The less a crystal screens, the more exact exchange it needs. In our tests against 125 nonmagnetic solids' measured gaps, HSE06 was mostly nearer where PBE0 gave under 5 eV, which averaged 0.5 too wide. PBE0 was nearer above. Beyond 6.5 eV both fell short. The DFT code gives the levels and the moments, and our own scripts find the band edges among them.", "caveats": ["Spin–orbit coupling, which is left out, may narrow this gap. In our tests on 257 tellurides, pooled over methods from PBE and r²SCAN to hybrids and G₀W₀, it took 0.2 eV off the gap in the median, and up to 0.6."]}, "notes": ["The DFT code calculated the crystal as relaxed in r²SCAN+rVV10, with no atom moved, in r²SCANh, which has 10% exact exchange at every range, with the rest of exchange and correlation from r²SCAN."], "structure": {"cell": {"a": 4.466, "c": 5.949}, "sites": [["Te", "3a", 0.2649, 0, "1/3"]], "relaxed_in": "r²SCAN+rVV10", "starting_structure": "a measured one from the Crystallography Open Database"}, "values": {"band_gap_by_r²SCANh_in_eV": 0.68}, "notes_on_the_results": {"notes": ["Band gap (r²SCANh): 0.68 eV, indirect, from a point near k = (0.33, 0.33, 0.47) to H. At their nearest, the two edges' k-points lie 0.03 Å⁻¹ apart. The least direct gap is 0.72 eV, at H. Spin–orbit coupling, which is left out, may narrow this gap. In our tests on 257 tellurides, pooled over methods from PBE and r²SCAN to hybrids and G₀W₀, it took 0.2 eV off the gap in the median, and up to 0.6. r²SCAN+rVV10's own gap is 0.31 eV, and its least direct gap is 0.33 eV. Here k is in the reciprocal axes of the conventional cell."]}, "run_times": {"this_calculation": ["r²SCANh single point (3 atoms, 144 k-points): 7 s on 16 vCPUs (AMD EPYC).", "r²SCANh single point with band energies (3 atoms, 144 k-points, bands at 3 k-points): 13 s on 16 vCPUs (AMD EPYC).", "Together these used 5.3 vCPU-minutes."]}}